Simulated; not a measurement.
{"material": "amorphous Si₄O₅N₂", "defect": "interstitial O", "method": "These results are calculated by density functional theory, in the hybrid HSE06 unless a key names another functional. The film is modelled by 6 periodic cells, with no surface, which were chosen from 32 for a low energy, a wide gap and few dangling bonds. First learned NEP potentials quenched them from the melt at about 4 K/ps and a chosen density, with springs against gas molecules, and the learned PET-MAD-S 1.6 annealed those. r²SCAN then aged each by keeping whichever of over 100 local disturbances lowered it, and r²SCAN+rVV10 relaxed it to zero stress. Plain r²SCAN then relaxed its atoms once more. Each site is a random hollow of a cell. The film only relaxes about the defect, and isn't melted or annealed with it. The search can move the defect by a bond or more, and to another place at each charge. Our plane-wave PAW DFT code relaxed each charge at fixed volume and spin, first in r²SCAN (500 eV) from distorted starts and from the neighbouring charges' structures, and then in HSE06 (450 eV) from the best of those, at the k-point (¼, ¼, ¼), with Γ too for the band edges. Spin–orbit coupling and zero-point motion are left out. Charged cells have Kumagai and Oba's correction, and vertical levels that of Gake et al., both in our own code, with the film's dielectric constants from perturbation theory in r²SCAN, at Γ in one to three of its cells.", "known_error": "In our tests, mostly on vacancies, H and main-group guests in oxides and nitrides, a site's thermodynamic level in HSE06 moved by 0.05 eV in VASP at the same structures (root mean square), by 0.2 in a cell four times as large, and by 0.2 with 60% more starts, which moved a mean of six sites by 0.1. Most hardly moved, and a few by 1 eV or more. Those starts moved HSE06's vertical levels by 0.4 eV, and formation energies in both HSE06 and r²SCAN by 0.2, apart from two sites in Si₃N₄. Where we compared them, HSE06's gaps of such cells lay from about 1.5 eV under measured ones (SiO₂ and AlN) to about 1 over (Nb₂O₅), so whether a level near an edge is in a real film's gap isn't settled.", "check_against_measurements": "We found no measured level of an identified defect in an amorphous nitride. In HSE06, eleven vertical levels in amorphous oxides were 0.9 eV from measured absorption, photoemission and detrapping energies (root mean square), which misses our bar of 0.6, though an absorption also has the attraction that these leave out. The error in a change was 1.2 eV, against 2.1 for predicting none. HSE06's thermodynamic levels in two silicate glasses failed against redox potentials in melts: under 80% of pairs were in order, and changes were worse than predicting none. A melt compensates each charge and these cells don't, and the errors follow the defect's charge, by about 1 eV for each unit.", "warnings": ["Some of these results are doubtful; see the notes after them."], "definitions": "A level is the Fermi level at which two relaxed charges are equal in energy, whatever barrier lies between them. A vertical level keeps the atoms of its first charge, and has no attraction between electron and hole. Each method's edges are its own highest filled and lowest empty levels of the same cell with nothing added. They can be tail states, and they and the film's own traps can lie on the miscoordinated atoms that a fast quench leaves. U is the level at which a charge gains an electron less that at which it loses one. It is given only at sites where every carrier is on or beside the defect, so its mean needn't be the difference of the mean levels. A carrier counts as spread if under about half of it lies in a sphere of 15 atoms' volume. So small a cell can't hold a shallow, hydrogen-like state. A state with no unpaired electron is spin-restricted. Each method has its own state of each charge, which is the lowest that it found, except that one with a spread carrier has to be 0.7 eV lower to count, and one with a carrier trapped elsewhere 0.5 eV. Charges that weren't tried can be lower, as the film itself can trap further carriers. A bond is any contact within 0.45 Å of the covalent radii's sum that no third atom bridges at over 80°. Formation energies have the Fermi level at the method's own valence edge, and exchange atoms with O₂ molecules. They leave out what the glass itself gained, where undoing the defect shows a gain. An atom's spin or share is that in its Voronoi cell.", "charges_tried": ["+1", "0", "−1", "−2"], "site": "2 of 6", "place_angstrom": [2.67, 2.63, 4.84], "the_host_cells_atoms_by_number_of_bonds_in_r2scan": {"N": {"3": 20}, "O": {"2": 50}, "Si": {"4": 40}}, "structure_before_relaxing_made_from_the_r2scan_host": {"lattice_angstrom": [[11.634, -0.256, 0.171], [-0.246, 10.845, -0.217], [0.17, -0.221, 11.274]], "positions_angstrom": {"N1": [8.32, 10.47, 7.7], "N2": [6.98, 2.44, 10.48], "N3": [9.08, 9.71, 2.35], "N4": [3.96, 1.21, 9.97], "N5": [8.33, 8.08, 0.65], "N6": [2.62, 1.89, 1.25], "N7": [1.81, 10.09, 5.14], "N8": [1.41, 1.36, 3.61], "N9": [5.89, -0.08, 9.21], "N10": [10.74, 10.32, 4.77], "N11": [5.42, 3.19, 5.36], "N12": [10.48, 3.26, 8.0], "N13": [1.07, 9.55, 2.85], "N14": [8.21, -0.28, 4.99], "N15": [11.22, 9.08, 0.45], "N16": [10.86, 7.43, 2.22], "N17": [5.6, 4.95, 9.58], "N18": [10.18, 1.37, 3.58], "N19": [5.34, 3.08, 8.09], "N20": [-0.11, 7.8, 4.72], "O21": [5.24, 10.31, 4.9], "O22": [11.15, 0.43, 7.83], "O23": [4.52, 2.61, 2.85], "O24": [7.87, 3.74, 8.15], "O25": [1.38, 0.36, 10.49], "O26": [5.9, 7.86, 4.61], "O27": [11.75, 2.07, 5.91], "O28": [9.12, 4.36, 5.88], "O29": [1.71, 5.86, 5.17], "O30": [5.25, 1.02, 0.85], "O31": [6.88, 5.55, 5.53], "O32": [10.81, 0.75, 0.96], "O33": [8.95, 2.41, 1.3], "O34": [11.31, 6.09, 7.1], "O35": [4.63, 5.37, 6.89], "O36": [10.32, 8.5, 7.99], "O37": [0.43, 4.8, 9.52], "O38": [9.09, 1.88, 6.39], "O39": [10.16, 10.27, 9.82], "O40": [7.41, 8.49, 9.22], "O41": [11.44, 5.17, 3.67], "O42": [3.54, 6.33, 0.11], "O43": [1.93, 2.99, 10.53], "O44": [6.6, 1.35, 3.65], "O45": [4.68, 5.6, 4.21], "O46": [3.8, 8.44, 5.98], "O47": [1.3, 2.67, 8.06], "O48": [5.39, 4.92, 1.01], "O49": [9.62, 3.59, 10.44], "O50": [6.78, 3.88, 3.09], "O51": [9.83, 5.87, 9.06], "O52": [6.67, 6.44, 2.63], "O53": [2.02, 3.88, 3.31], "O54": [6.73, 1.18, 6.71], "O55": [2.93, 9.96, 7.92], "O56": [6.09, 7.11, 11.06], "O57": [4.26, 7.54, 2.4], "O58": [2.06, 6.27, 2.49], "O59": [3.76, 0.11, 2.95], "O60": [8.78, 6.82, 6.79], "O61": [7.9, 4.72, 0.89], "O62": [6.95, 9.66, 11.48], "O63": [6.14, 9.01, 7.02], "O64": [4.24, 1.04, 7.07], "O65": [9.13, 6.36, 4.19], "O66": [6.45, 9.67, 2.68], "O67": [0.09, 3.08, 1.82], "O68": [2.95, 4.62, 8.71], "O69": [2.01, 8.18, 0.84], "O70": [1.51, 8.06, 6.86], "Si71": [2.51, 9.27, 6.49], "Si72": [5.29, 8.89, 5.67], "Si73": [1.54, 2.6, 2.43], "Si74": [11.56, 1.11, 4.63], "Si75": [6.72, -0.16, 4.16], "Si76": [0.34, 9.4, 4.43], "Si77": [10.49, 4.37, 9.31], "Si78": [3.0, 7.06, 1.46], "Si79": [7.26, 8.17, 10.78], "Si80": [9.61, -0.23, 3.99], "Si81": [10.37, 1.9, 1.97], "Si82": [0.77, 6.97, 5.93], "Si83": [4.51, 4.57, 8.3], "Si84": [0.61, 8.67, 1.5], "Si85": [8.27, 3.31, 0.14], "Si86": [5.83, 2.75, 3.75], "Si87": [5.39, 4.93, 5.53], "Si88": [6.72, 4.99, 1.93], "Si89": [8.46, 5.8, 5.57], "Si90": [2.5, 1.51, 10.84], "Si91": [2.34, -0.09, 3.72], "Si92": [1.65, 3.8, 9.18], "Si93": [5.25, 5.72, 11.05], "Si94": [8.2, 0.55, 6.51], "Si95": [1.43, 5.33, 3.64], "Si96": [11.58, -0.48, 11.16], "Si97": [4.25, 0.28, 8.54], "Si98": [6.59, 3.53, 9.15], "Si99": [11.54, 2.0, 7.51], "Si100": [5.68, 1.1, 10.53], "Si101": [7.59, 9.44, 1.58], "Si102": [9.94, 10.1, 8.23], "Si103": [10.06, 6.89, 7.78], "Si104": [6.86, 9.72, 8.29], "Si105": [9.06, 3.33, 7.1], "Si106": [5.33, 6.9, 3.45], "Si107": [5.42, 2.12, 6.72], "Si108": [4.08, 1.36, 1.93], "Si109": [10.67, 6.61, 3.7], "Si110": [9.84, 8.48, 1.32], "O111": [2.67, 2.63, 4.84]}}, "gap_in_hse06_ev": 5.33, "gap_in_r2scan_ev": 4.35, "levels": [{"charges": "+1/0", "above_valence_edge_in_hse06_ev": 0.68, "below_conduction_edge_in_hse06_ev": 4.65, "above_valence_edge_in_r2scan_ev": 0.03}, {"charges": "0/−1", "above_valence_edge_in_hse06_ev": 3.83, "below_conduction_edge_in_hse06_ev": 1.5, "above_valence_edge_in_r2scan_ev": 2.85}, {"charges": "−1/−2", "above_valence_edge_in_hse06_ev": 2.14, "below_conduction_edge_in_hse06_ev": 3.18, "above_valence_edge_in_r2scan_ev": 1.49}, {"charges": "0/−2", "above_valence_edge_in_hse06_ev": 2.99, "below_conduction_edge_in_hse06_ev": 2.34, "above_valence_edge_in_r2scan_ev": 2.17}], "vertical_levels": [{"from_charge": "+1", "to_charge": "0", "above_valence_edge_in_hse06_ev": 2.18, "below_conduction_edge_in_hse06_ev": 3.14}, {"from_charge": "0", "to_charge": "+1", "above_valence_edge_in_hse06_ev": -0.67, "below_conduction_edge_in_hse06_ev": 6.0, "notes_on_hse06": ["Here it lies within the valence band."]}, {"from_charge": "−1", "to_charge": "0", "above_valence_edge_in_hse06_ev": 0.6, "below_conduction_edge_in_hse06_ev": 4.72}, {"from_charge": "−1", "to_charge": "−2", "above_valence_edge_in_hse06_ev": 5.54, "below_conduction_edge_in_hse06_ev": -0.21, "notes_on_hse06": ["Here it lies within the conduction band."]}], "u_by_charge_in_hse06_ev": {"0": 3.15, "−1": -1.68}, "states_in_hse06": [{"charge": "+1", "unpaired_electrons": 1, "carriers": "on or beside the defect", "lowest_of_the_charges_tried_at_fermi_levels": "below 0.68 eV", "formation_energy_in_hse06_ev": -1.4, "formation_energy_in_r2scan_ev": -0.82, "correction_included_in_hse06_ev": 0.43, "bonds_of_the_added_O": "N at 1.31, Si at 1.75 Å", "O_atoms_that_moved_over_1.2_angstrom_and_may_have_moved_the_defect": 1, "new_bonds_between_anions": ["N7–O111 at 1.31 Å"], "atoms_with_most_spin": [{"atom": "N7", "spin": 0.6, "from_the_added_atom_angstrom": 1.3, "bonds": "O at 1.31, Si at 1.82, Si at 1.87 Å"}, {"atom": "O111", "spin": 0.33}], "unpaired_electrons_tried_in_either_method": [1, 3], "starts": {"HSE06": 1, "r²SCAN": 23}, "largest_force_ev_per_angstrom": 0.019, "relaxed_positions_of_atoms_that_moved_over_0.15_angstrom": {"N6": [2.66, 2.08, 1.16], "N7": [1.69, 9.91, 5.53], "N8": [1.33, 1.39, 3.39], "N13": [1.17, 9.49, 2.97], "O30": [5.36, 1.19, 0.83], "O43": [1.85, 2.94, 10.4], "O55": [3.02, 9.84, 8.17], "O59": [3.72, 0.11, 2.62], "O70": [1.54, 7.83, 7.05], "Si71": [2.57, 9.03, 6.87], "Si73": [1.52, 2.71, 2.3], "Si91": [2.33, 0.04, 3.38], "Si108": [4.12, 1.49, 1.82], "O111": [2.73, -0.13, 5.07]}}, {"charge": "0", "unpaired_electrons": 0, "carriers": "on or beside the defect", "lowest_of_the_charges_tried_at_fermi_levels": "above 0.68 eV and below 2.99 eV", "formation_energy_in_hse06_ev": -0.72, "formation_energy_in_r2scan_ev": -0.79, "bonds_of_the_added_O": "N at 1.44, Si at 1.65 Å", "O_atoms_that_moved_over_1.2_angstrom_and_may_have_moved_the_defect": 1, "new_bonds_between_anions": ["N7–O111 at 1.44 Å"], "unpaired_electrons_tried_in_either_method": [0, 2], "starts": {"HSE06": 2, "r²SCAN": 25}, "largest_force_ev_per_angstrom": 0.012, "relaxed_positions_of_atoms_that_moved_over_0.15_angstrom": {"N6": [2.67, 2.09, 1.15], "N7": [1.6, 9.91, 5.65], "N8": [1.32, 1.37, 3.35], "N13": [1.19, 9.49, 3.05], "N15": [11.28, 9.14, 0.58], "O30": [5.35, 1.18, 0.83], "O39": [10.3, 10.17, 9.78], "O43": [1.87, 2.94, 10.38], "O47": [1.31, 2.73, 7.91], "O55": [3.06, 9.8, 8.14], "O59": [3.72, 0.13, 2.65], "O70": [1.59, 7.76, 7.08], "Si71": [2.53, 9.04, 6.79], "Si73": [1.51, 2.69, 2.29], "Si91": [2.37, 0.03, 3.52], "Si108": [4.11, 1.49, 1.83], "O111": [2.68, -0.01, 5.14]}}, {"charge": "−1", "unpaired_electrons": 1, "carriers": "on or beside the defect", "formation_energy_in_hse06_ev": 3.11, "formation_energy_in_r2scan_ev": 2.06, "correction_included_in_hse06_ev": 0.3, "bonds_of_the_added_O": "Si at 1.57 Å", "O_atoms_that_moved_over_1.2_angstrom_and_may_have_moved_the_defect": 1, "atoms_with_most_spin": [{"atom": "N7", "spin": 0.52, "from_the_added_atom_angstrom": 2.2, "bonds": "Si at 1.66, Si at 1.68 Å"}, {"atom": "O111", "spin": 0.41}], "other_minima": [{"uncorrected_energy_over_this_in_hse06_ev": -0.34, "unpaired_electrons": 1, "carriers": "some trapped elsewhere in the film"}], "unpaired_electrons_tried_in_either_method": [1], "starts": {"HSE06": 2, "r²SCAN": 22}, "largest_force_ev_per_angstrom": 0.014, "relaxed_positions_of_atoms_that_moved_over_0.15_angstrom": {"N6": [2.69, 2.17, 1.13], "N7": [1.31, 9.94, 5.97], "N8": [1.31, 1.33, 3.29], "N13": [1.24, 9.48, 3.15], "N15": [11.31, 9.2, 0.65], "N16": [10.88, 7.54, 2.36], "O23": [4.44, 2.5, 2.96], "O30": [5.38, 1.25, 0.84], "O32": [10.73, 0.85, 0.79], "O39": [10.34, 10.13, 9.77], "O43": [1.87, 2.95, 10.34], "O47": [1.31, 2.77, 7.87], "O55": [3.08, 9.76, 8.19], "O59": [3.64, 0.04, 2.42], "O64": [4.3, 0.94, 7.21], "O67": [0.06, 3.15, 1.69], "O70": [1.69, 7.66, 7.13], "Si71": [2.45, 9.08, 6.82], "Si73": [1.51, 2.67, 2.3], "Si76": [0.37, 9.43, 4.67], "Si84": [0.67, 8.75, 1.72], "Si91": [2.46, 0.03, 3.56], "Si97": [4.32, 0.17, 8.65], "Si108": [4.09, 1.46, 1.8], "O111": [3.05, 0.17, 5.02]}}, {"charge": "−2", "unpaired_electrons": 0, "lowest_of_the_charges_tried_at_fermi_levels": "above 2.99 eV", "formation_energy_in_hse06_ev": 5.26, "formation_energy_in_r2scan_ev": 3.55, "correction_included_in_hse06_ev": 1.09, "bonds_of_the_added_O": "Si at 1.63, Si at 1.72 Å", "O_atoms_that_moved_over_1.2_angstrom_and_may_have_moved_the_defect": 1, "other_minima": [{"uncorrected_energy_over_this_in_hse06_ev": 1.32, "unpaired_electrons": 0}], "unpaired_electrons_tried_in_either_method": [0], "starts": {"HSE06": 2, "r²SCAN": 15}, "largest_force_ev_per_angstrom": 0.047, "relaxed_positions_of_atoms_that_moved_over_0.15_angstrom": {"N4": [3.98, 1.06, 10.14], "N7": [1.87, 10.24, 5.32], "N8": [1.46, 1.51, 3.82], "N9": [5.9, -0.28, 9.42], "N11": [5.68, 3.26, 5.37], "N17": [5.44, 4.75, 9.54], "N19": [5.09, 2.92, 7.96], "N20": [0.0, 7.93, 4.67], "O23": [4.64, 2.74, 2.81], "O24": [7.7, 3.64, 8.14], "O27": [11.6, 2.13, 5.92], "O30": [5.26, 0.95, 1.0], "O31": [6.88, 5.72, 5.5], "O46": [3.8, 8.51, 6.13], "O54": [6.58, 1.14, 6.63], "O55": [2.85, 9.76, 8.24], "O56": [6.15, 6.95, 10.93], "O59": [3.79, 0.32, 3.23], "O62": [6.91, 9.52, 11.52], "O64": [4.34, 0.59, 7.32], "O68": [2.82, 4.62, 8.55], "Si71": [2.51, 9.33, 6.66], "Si76": [0.54, 9.55, 4.29], "Si83": [4.39, 4.46, 8.19], "Si91": [2.83, 0.68, 4.54], "Si97": [4.26, 0.02, 8.8], "Si98": [6.37, 3.33, 9.06], "Si100": [5.68, 0.96, 10.67], "Si107": [5.06, 1.9, 6.51], "O111": [3.77, 1.7, 5.4]}}], "notes_on_the_results": {"warnings": ["HSE06 often shares a hole between two O in silica, as at five of our six sites of Al there, where spin resonance finds it on one."]}}